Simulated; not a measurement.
{"formula": "SrLaCuSe2S", "space_group": "Cmcm", "property": "effective masses", "method": {"name": "r²SCAN+rVV10 without spin–orbit coupling or phonons, as the bare bands' conductivity masses, averaged over each edge's carriers at 300 K", "program": "The DFT code and BoltzTraP2 26.3.1", "known_error": "In our tests against HSE06 with spin–orbit coupling, r²SCAN's mean masses were 8% off for the electrons of 12 semiconductors and 13% off for the holes of nine, which were mostly too light."}, "notes": ["A carrier's mass is the harmonic mean over directions.", "The distance to the next band is the least at one k-point, among the states within 0.1 eV of the edge.", "Spin–orbit coupling splits a degenerate valence top, and can make the holes' density-of-states mass lighter.", "Coordinates of k are in the reciprocal axes of the conventional cell.", "The remaining notes are on the crystal's structure and ground state.", "r²SCAN+rVV10 puts Cu's and Ag's filled d levels too high, so such a compound's gap is typically 0.6 to 1.1 eV too narrow, and can close."], "values": {"electron_mass_mₑ": 0.66, "electron_masses_by_direction_mₑ": {"along a": 0.42, "along b": 0.84, "along c": 1.1}, "electron_density_of_states_mass_mₑ": 0.72, "effective_density_of_conduction_states_at_300_K_per_cm3": 1.5e+19, "conduction_bottom_at": "zone-boundary point k = (0, 1, 0)", "distance_to_the_next_conduction_band_eV": 0.41, "hole_mass_mₑ": 1.5, "hole_masses_by_direction_mₑ": {"along a": 1.1, "along b": 1.4, "along c": 3.0}, "hole_density_of_states_mass_mₑ": 2.5, "effective_density_of_valence_states_at_300_K_per_cm3": 9.9e+19, "valence_top_at": "Γ", "distance_to_the_next_valence_band_eV": 0.0}, "structure": {"cell": {"a": 4.136, "b": 13.277, "c": 10.838}, "sites": [["Sr", "4c", 0, 0.2622, 0.25], ["La", "4a", 0, 0, 0], ["Cu", "4c", 0, 0.5279, 0.25], ["Se", "8f", 0, 0.3523, 0.5773], ["S", "4c", 0, 0.9292, 0.25]], "relaxed_in": "r²SCAN+rVV10", "starting_structure": "a calculated one from the Open Quantum Materials Database"}, "ground_state": {"method": "r²SCAN+rVV10", "program": "dft", "energy_above_hull_meV_per_atom": 30, "magnetic_order": "none"}, "notes_on_the_results": {"notes": ["Two bands meet at the valence top."]}, "run_times": {"this_property": ["r²SCAN+rVV10 single point with band energies, 6 runs (12 atoms, 48 k-points): from 8 s (bands at 42 k-points) to 26 s (bands at 320 k-points) on 16 vCPUs (AMD EPYC), summing to 1.7 min.", "BoltzTraP2, band interpolation and Boltzmann transport (12 atoms, 7 bands, 589 irreducible k-points): 16 s on 4 vCPUs (Intel Xeon).", "Together these used 28 vCPU-minutes."]}}